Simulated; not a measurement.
{"property": "core-level binding energies and their shifts (XPS)", "surface": "hydroxylated α-Al₂O₃(0001), with 15.3 bridging OH per nm²", "species": "What this step leaves on the surface.", "step": "Later ligand exchange, on hydroxylated α-Al₂O₃(0001), with 15.3 bridging OH per nm²: first SiHCl₃ binds at O–H and loses Cl as HCl; and in this step the grafted group loses Cl as HCl to another O–H", "equation": "O–H* + O–SiHCl₂* → (O)₂SiHCl* + HCl", "notation": "A star marks what is bound to the surface. The atoms before a grafted atom count the surface's hydrogens that its ligands have taken, and it may be bonded to more.", "molecules": ["SiHCl₃, trichlorosilane (TCS)", "HCl, hydrogen chloride"], "structure_from": "r²SCAN+rVV10 in our DFT code relaxed it, after a search with a learned potential. In that functional the step's energy is +0.51 eV, where a negative one is downhill. That doesn't show that the step occurs, and the product may have lower forms.", "series": ["Core levels after a step on several surfaces: first SiHCl₃ binds at X–H and loses Cl as HCl; and in this step the grafted group loses Cl as HCl to another X–H, changing the surface", "Core levels after a step on hydroxylated α-Al₂O₃(0001), with 15.3 bridging OH per nm²: first SiHL₃ binds at O–H and loses L as HL; and in this step the grafted group loses L as HL to another O–H, changing the ligand L", "Core levels after a step on hydroxylated α-Al₂O₃(0001), with 15.3 bridging OH per nm²: first a precursor of Si binds at O–H and loses Cl as HCl; and in this step the grafted group loses Cl as HCl to another O–H, changing the rest of the precursor", "Core levels after a step on hydroxylated α-Al₂O₃(0001), with 15.3 bridging OH per nm²: SiHCl₃ loses one Cl after another, the first as it arrives from the gas, changing the number of ligands already lost"], "slab": "The slab was cut from the bulk crystal, with 4 Al–O₃–Al layers, of which the lowest is held. Each outer Al was replaced by three H. Its back is bare and relaxed. Here its cell has 49 Al, 84 O, 20 H, Si and Cl in all, on 1.37 nm², which makes 0.73 of the added species per nm².", "definition": "A binding energy is the energy that takes one electron out of that atom's core shell, with the other electrons relaxed and the nuclei held, as in the main line of an X-ray photoelectron spectrum (XPS). It counts from the clean face's vacuum level, with the substrate's own lines held where they are on the clean face, as spectra are aligned in practice. A measured spectrum counts from the sample's Fermi level, and so lies several eV lower, so it's the distances between the lines here, the substrate's included, that compare with one. A shift is this line less the other, so that a positive one is a higher binding energy. Its initial-state part is the change in the depth of the shell's Kohn–Sham level without a hole, and its final-state part is the rest, which is negative where the hole is better screened. Satellites, multiplets and vibrations are left out.", "method": "Plane-wave PAW DFT in VASP 6.6.1, in r²SCAN, HSE06 and PBEsol, all on that one structure, with a cutoff of 450 eV, real-space projectors, Gaussian smearing of 0.05 eV, the Γ point, and the Coulomb kernel cut off across the vacuum. The PAW files are Al_GW, O, H, Si_GW and Cl_GW. Each energy is the difference of two self-consistent total energies, with and without the hole (ΔSCF). The hole is spherical and has no spin, and the rest of the core is frozen. The runs have no spin. The electron leaves the slab. Our own classical correction turns the thin slab, with a hole in every cell, into a thick solid with one hole. It treats the hole as a charge in a layered dielectric (after Komsa and Pasquarello, Phys. Rev. Lett. 110, 095505, 2013), whose permittivity is the slab's own answer to a field in r²SCAN. With a hole the bands' fillings are held, with few or no empty bands, so VASP's warnings of too few bands and of their order are expected. The energy is minimised until a step gains under 3 meV, or for at most 16 steps (twice, if those still gain over 30), in PBEsol from the ground state's orbitals, and then in each other functional from the last one's. That aims at the state which grows out of the ground state, though where the hole pulls an empty level down, electrons can drift into it. Charges are Bader's, from critic2, and count the hole's own. They're only a rough guide to a shift, since a hole makes its atom's basin swell, and the border between two atoms of one element moves easily. So a species' gain of Bader electrons overstates what the hole draws from the slab, most of all where its atom is bonded to the surface. A bond here is a distance within about 0.4 Å of the sum of two covalent radii. For H that is 0.3 Å, so a line's fragment may be named without an H that bridges to the surface.", "scale": "The calculation gives only differences, so each functional is made to match one measured line of each element, which no shift depends on: Si 2p3/2 at 107.1 eV in SiH4 gas (our estimate from the 107.3 eV that Ozaki et al., 2016 give for Si 2p, which we take for the doublet's centre); Cl 2p3/2 at 207.39 eV in HCl gas (as given by Beach, 1985); O 1s at 539.9 eV in H2O gas (as given by Ozaki et al., 2016); Al 2p3/2 at 72.7 eV from the Fermi level in aluminium (as given by Preobrajenski et al., 2021), with HSE06 made to match r²SCAN on AlCl3 gas instead. ", "known_errors": "Our lab check was on OH, water and small molecules on oxides, half of them on TiO₂. r²SCAN missed 14 measured shifts between two lines of one element in one sample by 0.30 eV on average, or 11% of their mean size (HSE06 by 0.31 eV and PBEsol by 0.29 eV), and by 1.1 at most, and had the right sign in 14 of the 14 of 0.2 eV or more. It missed 4 distances between lines of unlike elements by 0.34 eV on average, or 0.16% (HSE06 by 0.26 eV and PBEsol by 0.53 eV), and by 0.5 at most. That met our own marks. It had no case like this one, with such a species on this sort of substrate, so these values' errors may be larger. The scale of Al is set in a metallic crystal, and carries over to other materials less well. On such scales r²SCAN's binding energies of gases were off from measurements by -0.1 to +0.1 eV for Sn, -1.2 to -0.3 eV for Ti, -1.1 to -0.3 eV for Cr, +0.3 to +0.4 eV for Fe and +0.2 to +0.9 eV for Co (at most 0.3%), and no other element was tested. A distance between such a line and another element's has that error too, and shifts between like compounds should be surer. On the molecules by which we chose the PAW files, r²SCAN's shifts differed on average from those of all-electron PySCF, whose whole core relaxes, by 0.18 eV for Si (7%; 6 molecules; 0.11 eV in the final-state part alone), 0.09 eV for Cl (3%; 7 molecules; 0.03 eV in the final-state part alone), 0.03 eV for O (2%; 8 molecules; 0.05 eV in the final-state part alone) and 0.15 eV for Al (6%; 6 molecules; 0.09 eV in the final-state part alone). In tests on a few insulators and semiconductors, a line moved by 0.03 eV on average and 0.16 at most with the holes twice as far apart, at the same coverage (21 holes, in PBEsol); by 0.03 eV on average and 0.10 at most with a thicker slab (9 holes, in PBEsol); by 0.01 eV on average and 0.08 at most with a finer k-mesh (15 holes, in PBEsol); by 0.03 eV on average and 0.13 at most with a cutoff of 600 eV and exact projectors (9 holes, in r²SCAN). Between our thin slabs of one compound, the distance of the substrate's own lines from each other varies by up to about 0.4 eV (0.7 in SrTiO₃). No shift of a surface species from a free molecule was checked against measurements, and such a one also has the error of the face's vacuum level. The lines are for this coverage, and include the field of the species in the other cells. In three PBEsol tests outside metals, a quarter of the coverage moved a line by 0.14 to 0.37 eV, or 14 to 27% of the species' change to the vacuum level. A line also depends on its structure: bonds 0.02 Å shorter moved one molecule's Hf 4f by 0.22 eV.", "substrate": {"about": "Its own lines are of a hole on one atom near the clean slab's middle, which is only 4 Å under its outermost atoms, moved by their initial-state shifts to the mean of that element's atoms there.", "binding_energy_eV": {"Al 2p3/2": {"r²SCAN": 77.52, "HSE06": 77.42, "PBEsol": 77.28}, "O 1s": {"r²SCAN": 534.24, "HSE06": 534.16, "PBEsol": 534.34}}, "standard_deviation_of_those_atoms'_levels_in_r²SCAN_eV": {"Al": 0.13, "O": 0.04}, "electronic_permittivity_in_the_slab's_middle_in_r²SCAN": 3.1, "change_of_the_vacuum_level_from_the_clean_face's_in_r²SCAN_eV": 0.74}, "lines": [{"line": "Si 2p3/2", "atom": "Si1", "which_is": "Si in ClHSi, bonded to H and Cl, and to 2 O of the surface", "atoms_like_it_with_itself": 1, "bond_lengths_ang": {"H": [1.47], "Cl": [2.19], "surface O": [1.62, 1.63]}, "height_over_the_clean_face's_outermost_heavy_atom_ang": 0.9, "binding_energy_eV": {"r²SCAN": 106.19, "HSE06": 106.24, "PBEsol": 106.02}, "shifts": [{"from": "free SiHCl3's Si bonded to H and 3 Cl", "eV": {"r²SCAN": -3.35, "HSE06": -3.37, "PBEsol": -3.37}, "initial-state_part_in_r²SCAN_eV": -2.53, "final-state_part_in_r²SCAN_eV": -0.82}], "in_r²SCAN": {"bader_charge_without_and_with_the_hole_e": [3.0, 2.75], "species'_gain_of_bader_electrons_with_the_hole": 0.53, "correction_for_the_hole's_images_already_included_eV": 2.31}}, {"line": "Cl 2p3/2", "atom": "Cl2", "which_is": "Cl in ClHSi, bonded to Si", "atoms_like_it_with_itself": 1, "bond_lengths_ang": {"Si": [2.19]}, "hydrogen_bonds": ["accepted from O, 2.10 Å from the H"], "height_over_the_clean_face's_outermost_heavy_atom_ang": 2.5, "binding_energy_eV": {"r²SCAN": 203.06, "HSE06": 203.03, "PBEsol": 203.09}, "shifts": [{"from": "free SiHCl3's Cl bonded to Si", "eV": {"r²SCAN": -3.54, "HSE06": -3.57, "PBEsol": -3.5}, "initial-state_part_in_r²SCAN_eV": -2.48, "final-state_part_in_r²SCAN_eV": -1.06}], "in_r²SCAN": {"bader_charge_without_and_with_the_hole_e": [-0.79, 0.01], "species'_gain_of_bader_electrons_with_the_hole": 0.18, "correction_for_the_hole's_images_already_included_eV": 2.46}}, {"line": "O 1s", "atom": "O3", "which_is": "surface O bonded to 2 Al, and to Si of the species", "atoms_like_it_with_itself": 2, "bond_lengths_ang": {"Al": [1.84, 2.03], "species Si": [1.62]}, "height_over_the_clean_face's_outermost_heavy_atom_ang": 0.0, "binding_energy_eV": {"r²SCAN": 535.14, "HSE06": 535.05, "PBEsol": 535.19}, "shifts": [{"from": "the substrate's own line", "eV": {"r²SCAN": 0.9, "HSE06": 0.89, "PBEsol": 0.84}, "initial-state_part_in_r²SCAN_eV": 0.53, "final-state_part_in_r²SCAN_eV": 0.37}], "in_r²SCAN": {"bader_charge_without_and_with_the_hole_e": [-1.64, -0.94], "range_of_the_like_atoms'_initial-state_shifts_from_this_one_eV": [0.0, 0.12], "correction_for_the_hole's_images_already_included_eV": 2.21}}], "agreement_of_the_functionals": {"shifts_whose_sign_they_agree_on": 3, "shifts_whose_sign_they_disagree_on": 0, "their_mean_span": "0.05 eV, or 2% of the shifts' mean size"}, "clean_face's_top_atoms'_binding_energies_in_r²SCAN_eV": ["O bonded to H and 2 Al, 0.0 Å deep: 535.89", "O bonded to 4 Al, 2.2 Å deep: 534.48"], "structure": {"about": "In Å, with z along the outward normal. The atoms with lines are numbered, and the rest of the species and the slab's nearest atoms follow.", "cell_ang": [[12.576, 0.0, 0.0], [-6.288, 10.891, 0.0], [0.0, 0.0, 20.0]], "atoms": ["Si1 0.00 0.00 0.00", "Cl2 0.25 -1.47 1.61", "O3 1.37 -0.09 -0.86", "H -0.23 1.02 1.03", "O -1.28 -0.57 -0.83", "Al 2.55 0.99 -1.77", "H -0.27 2.57 -0.13", "Al 1.71 -1.62 -2.14", "H 0.77 -2.56 -0.12", "O -0.35 2.11 -0.97", "O 3.06 -2.13 -0.93", "O 2.86 -0.44 -3.03", "O 0.56 -2.62 -1.05", "O 1.21 1.48 -3.07", "H -2.71 1.25 -0.03", "O 0.13 -1.16 -3.07", "O 2.17 2.54 -0.91", "H 3.78 -1.48 -0.85", "O 4.10 0.53 -0.96", "Al -1.00 -2.12 -1.82", "H 4.24 0.70 -0.03", "H -1.74 -3.47 -0.06", "O -3.00 1.44 -0.93", "Al -0.09 0.47 -3.92", "Al 0.83 3.09 -2.18", "Al -2.77 -0.03 -2.12", "H 2.95 3.13 -0.88"]}, "run_times": ["the ground state of a slab in VASP, in PBEsol and then r²SCAN and then HSE06, with its answer to a field (155 atoms): 1,481 s on 16 vCPUs (AMD EPYC).", "a core hole of a slab in VASP, in PBEsol and then r²SCAN and then HSE06, 3 runs (155 atoms): 808 to 850 s each on 16 vCPUs (AMD EPYC, Intel Xeon)."]}